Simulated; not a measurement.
{"formula": "ZnV2O6", "space_group": "C2/m", "property": "spin–orbit splittings at the band edges", "method": {"name": "r²SCAN with spin–orbit coupling", "program": "dft", "known_error": "In our tests on 11 semiconductors with no atom heavier than tellurium, r²SCAN's split-off energies were typically 5% under the measured ones (in Carrier and Wei, arXiv:cond-mat/0403409), while its gaps are usually too narrow, and its spin splittings have had only one test against measurement (Sakano et al., arXiv:1205.3005)."}, "notes": ["The bands, and so the gap, were made self-consistent with spin–orbit coupling, with no atom moved.", "The crystal has an inversion, which with time reversal keeps every level twofold, so no band's spins are split.", "Coordinates of k are in the reciprocal axes of the conventional cell.", "The remaining notes are on the crystal's structure and ground state.", "A measured crystal that otherwise matches it is reported with a distortion to a lower symmetry, which the calculated one lacks.", "In our tests on thirteen oxides of pentavalent V, the gap in r²SCAN was from 13% narrower than the measured one to 30% wider, and more often wider."], "structure": {"cell": {"a": 9.264, "b": 3.478, "c": 6.633, "beta": 110.33}, "sites": [["Zn", "2a", 0, 0, 0], ["V", "4i", 0.1959, 0, 0.6607], ["O", "4i", 0.0379, 0, 0.7276], ["O", "4i", 0.3058, 0, 0.4324], ["O", "4i", 0.3458, 0, 0.8887]], "relaxed_in": "r²SCAN", "starting_structure": "a calculated one from the Alexandria database"}, "values": {"r²SCAN_gap_without_the_coupling_eV": 2.62, "r²SCAN_gap_with_the_coupling_eV": 2.62, "valence_top_at": "zone-boundary point k = (0.5, 0.5, −0.5)", "conduction_bottom_at": "near k = (0.51, 0.39, −0.54)", "valence_spin_splitting_meV": 0, "valence_spin_splitting_coefficient_α_eV_Å": 0, "conduction_spin_splitting_meV": 0, "conduction_spin_splitting_coefficient_α_eV_Å": 0}, "measured": ["Measured: band gap 2.09 eV (powder, diffuse reflectance)."], "ground_state": {"method": "r²SCAN", "program": "dft", "energy_above_hull_meV_per_atom": 4, "magnetic_order": "none"}, "notes_on_the_results": {"notes": ["Without the coupling, neither edge is a threefold level that lies clear of the other bands, so no split-off energy is given."]}, "run_times": {"this_property": ["r²SCAN+SOC single point with band energies (9 atoms, 108 k-points, with a search for the band edges over many further k-points): 9 s on 16 vCPUs (AMD EPYC)."]}}